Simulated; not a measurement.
{"formula": "Li2YInBr6", "space_group": "R3", "property": "relaxed structure and formation energy", "method": {"name": "r²SCAN+rVV10", "program": "dft"}, "notes": ["A learned potential took the relaxation's first steps, and DFT finished it. No distortion of lower symmetry was looked for, except any that an order of spins or orbitals brings, so the crystal may be unstable against one.", "The hull is built from a list of measured and predicted phases of these elements, in the same method. Most of those were relaxed by a learned potential and then loosely by DFT, which in a few left the potential's cell as it was.", "In our tests the cohesive energies of 22 transition metals missed by 0.4 eV per atom on average, and a compound carries its elements' errors in proportion.", "A label such as Li1 counts that element's sites, in the structure's order.", "The formation energy is relative to bcc Li, hcp Y (ferromagnetic in r²SCAN+rVV10, unlike the real metal; the moments lower that metal by about 40 meV per Y atom), fcc In and solid Br₂.", "Our list of phases has no other structure of this formula, so none was compared.", "The gap of a halide in r²SCAN+rVV10 is typically 25 to 35% too narrow, by our tests."], "structure": {"cell": {"a": 7.158, "c": 19.359}, "sites": [["Li", "3a", 0, 0, 0], ["Li", "3a", 0, 0, 0.4879], ["Y", "3a", 0, 0, 0.6813], ["In", "3a", 0, 0, 0.2078], ["Br", "9b", 0.0135, 0.3348, 0.0826], ["Br", "9b", 0.0045, 0.582, 0.253]], "relaxed_in": "r²SCAN+rVV10", "before_relaxation": {"source": "a calculated one from the Alexandria database", "space_group": "R3", "cell": {"a": 7.284, "c": 19.974}, "sites": [["Li", "3a", 0, 0, 0], ["Li", "3a", 0, 0, 0.4908], ["Y", "3a", 0, 0, 0.6849], ["In", "3a", 0, 0, 0.2038], ["Br", "9b", 0.0083, 0.3372, 0.0863], ["Br", "9b", 0.0087, 0.5925, 0.2595]]}}, "values": {"formation_energy_eV_per_atom": -1.66, "energy_above_hull_meV_per_atom": 42, "cohesive_energy_eV_per_atom": 3.57, "band_gap_eV": 3.36, "gap_is_direct": false, "least_direct_gap_eV": 3.43, "density_g_per_cm3": 4.04, "volume_Å3_per_atom": 28.64, "magnetic_order": "none", "dimensions_of_bonding": 3, "is_polar": true, "nearest_neighbours_Å": {"Li–Br": 2.67, "Y–Br": 2.8, "In–Br": 3.13}, "neighbours": {"Li1": "6 Br (3 at 2.67 and 3 at 2.84 Å) [LiBr₆ octahedron, angles 83 to 97°]", "Li2": "6 Br (3 at 2.72 and 3 at 2.85 Å) [LiBr₆ octahedron, angles 80 to 99°]", "Y": "6 Br (3 at 2.80 and 3 at 2.81 Å) [YBr₆ octahedron, angles 81 to 100°]", "In": "6 Br (3 at 3.13 and 3 at 3.38 Å) [InBr₆ octahedron, angles 74 to 113°]", "Br1": "2 Li at 2.72 and 2.84 Å, 1 Y at 2.81 Å and 1 In at 3.38 Å", "Br2": "2 Li at 2.67 and 2.85 Å, 1 Y at 2.80 Å and 1 In at 3.13 Å"}, "shortest_distances_of_other_pairs_Å": {"Li–Y": 3.74}, "lowest_mixture_of_other_formulas": [{"formula": "LiBr", "space_group": "Fm-3m", "share_of_atoms": 0.4, "formation_energy_eV_per_atom": -1.736, "structure_is_from": "the Materials Project"}, {"formula": "YIn2Br5", "space_group": "Pnma", "share_of_atoms": 0.4, "formation_energy_eV_per_atom": -1.453, "structure_is_from": "Alexandria"}, {"formula": "YBr3", "space_group": "C2/m", "share_of_atoms": 0.2, "formation_energy_eV_per_atom": -2.13, "structure_is_from": "the Materials Project"}], "energy_above_that_mixture_meV_per_atom": 42}, "notes_on_the_results": {"notes": ["Through its 6 Br, Li1 shares a face with 1 In, edges with 3 Y, and corners with 6 Li (Li–Br–Li 133 to 155°) and 3 In. Through its 6 Br, Li2 shares a face with 1 Y, edges with 3 In, and corners with 6 Li (Li–Br–Li 133 to 155°) and 3 Y. Through its 6 Br, Y shares a face with 1 Li, edges with 3 Li, and corners with 3 Li and 6 In. Through its 6 Br, In shares a face with 1 Li, edges with 3 Li, and corners with 3 Li and 6 Y.", "No moments survive from a start with parallel spins.", "The band gap is indirect, from a point near k = (0.17, −0.13, 1.5) to a point near k = (0.34, 0.29, 0.33). The least direct gap lies at a point near k = (0.13, 0.17, 1.18). Here k is in the reciprocal axes of the conventional cell."], "on_the_method": {"known_error": "On compounds with a large volume per atom in our tests, it missed measured formation enthalpies by 0.06 eV per atom and volumes by 1.7% on average. Its competing phases and elements may have used any of our builds. Put on one zero, their energies agreed within 0.13 meV per atom in nine of ten, but about one magnetic run in fifty ended in another state."}}, "run_times": {"relaxation_and_ground_state": ["The learned potential PET-MAD, first guess at the structure, which DFT may not use (10 atoms): 16 s on 4 vCPUs (AMD EPYC).", "r²SCAN+rVV10 single point (10 atoms, 50 k-points, spin-polarised): 23 s on 4 vCPUs (Intel Xeon).", "r²SCAN+rVV10 relaxation, 2 runs (10 atoms): 4 s (162 k-points, 2 steps) and 16 s (50 k-points, 8 steps) on 16 vCPUs.", "r²SCAN+rVV10 single point with band energies, 3 runs (10 atoms, 50 k-points): from 4 s (bands at 45 k-points) to 11 s (bands at 42 k-points) on 16 vCPUs, summing to 24 s.", "Together these used 14 vCPU-minutes."]}}